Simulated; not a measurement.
{"formula": "Ti3PdO", "space_group": "Pm-3m", "property": "plasma frequency and Fermi velocity", "method": {"name": "r²SCAN", "program": "The DFT code and BoltzTraP2 26.3.1", "known_error": "In our tests on 28 metals, its plasma frequencies missed the measured ones by 13% in the median and were mostly too high, most of all in the magnets Fe and FeSn, at 1.7 and 2.6 times the measured."}, "notes": ["BoltzTraP2 interpolated the bands from 140 irreducible k-points. The sums over the Fermi surface are at 300 K, without spin–orbit coupling. The plasma frequency is Drude's, unscreened. All electrons are taken to have one mean free path λ, which isn't calculated. Correlations that make electrons heavier are left out.", "These are the figures of the magnetic order that is given, and can change much with that order."], "caution": "The crystal's structure or ground state is in some doubt; see the notes after the results.", "structure": {"cell": {"a": 4.082}, "sites": [["Ti", "3c", 0, 0.5, 0.5], ["Pd", "1a", 0, 0, 0], ["O", "1b", 0.5, 0.5, 0.5]], "relaxed_in": "r²SCAN", "starting_structure": "a calculated one from the Alexandria database"}, "values": {"plasma_frequency_eV": 3.56, "rms_fermi_velocity_1e5_m_per_s": 2.99, "resistivity_times_mean_free_path_1e-16_ohm_m2": 13.6, "spin_polarisation_of_current_percent": -18}, "ground_state": {"method": "r²SCAN", "program": "dft", "energy_above_hull_meV_per_atom": 37, "magnetic_order": "ferromagnetic"}, "notes_on_the_results": {"notes": ["The mean plasma frequency is 2.28 eV for the majority spin and 2.73 eV for the minority spin, which add in squares. In these sums the two spins have 0.55 and 0.18 states per eV and atom, with root-mean-square velocities of 2.21 and 4.60 × 10⁵ m/s. With one relaxation time, the current's spin polarisation is 18%, in favour of the minority spin.", "The remaining notes are on the crystal's structure and ground state.", "Another structure of this formula, one from the Materials Project in space group I4/mcm, lies 17 meV per atom below the crystal.", "DFT often gives a metal weak moments that the real one lacks, so this one's may not be real."]}, "run_times": {"this_property": ["r²SCAN single point with band energies, 2 runs (5 atoms, 12×12×12 k-mesh, spin-polarised): 16 s (bands at 55 k-points) and 18 s (bands at 140 k-points) on 4 vCPUs (Intel Xeon).", "r²SCAN single point with band energies (5 atoms, 12×12×12 k-mesh, bands at 320 k-points, spin-polarised): 32 s on 16 vCPUs (Intel Xeon).", "BoltzTraP2, band interpolation and Boltzmann transport, 2 runs (5 atoms, 13 bands): 6 s (55 irreducible k-points) and 7 s (140 irreducible k-points) on 4 vCPUs (AMD EPYC).", "Together these used 12 vCPU-minutes."]}}